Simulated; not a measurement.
{"formula": "Sr4CrN4", "space_group": "Pnma", "property": "refractive index and optical absorption", "method": {"name": "r²SCAN by independent particles, moved to HSE06's gap, without excitons, local fields, phonons or spin–orbit coupling", "program": "dft", "known_error": "In our tests on 54 crystals with direct gaps over 1.2 eV, it missed the refractive index measured below the gap by 3% on average, while Abbe numbers were about a quarter too high, and absorption near the edge was often only half the measured."}, "notes": ["The onsets share the error of HSE06's gap. In our tests on eight compounds of Cr, Fe, Co or Ni without moments, HSE06's gap was always wider than the measured one, by 0.5 to 2.3 eV, about as much as it lay above plain r²SCAN's.", "The remaining notes are on the crystal's structure and ground state.", "The gap in r²SCAN is typically 20 to 30% too narrow, by our tests."], "values": {"refractive_index_at_long_wavelengths": 2.36, "electronic_permittivity": 5.58, "refractive_index_at_589_nm": 2.63, "refractive_index_at_589_nm_by_polarisation": {"along a": 2.62, "along b": 2.68, "along c": 2.6}, "birefringence_at_long_wavelengths": 0.039, "birefringence_at_589_nm": 0.085, "abbe_number": null, "onset_of_direct_absorption_at_1_per_μm_eV": 2.41, "onset_above_band_gap_eV": 0.38, "onset_of_direct_absorption_at_10_per_μm_eV": 2.65, "direct_absorption_at_589_nm_per_μm": 0, "efficiency_of_an_ideal_solar_cell_0.5_μm_thick_by_direct_absorption_percent": 12.6}, "structure": {"cell": {"a": 11.714, "b": 5.232, "c": 11.58}, "sites": [["Sr", "4c", 0.0544, 0.25, 0.1112], ["Sr", "4c", 0.2244, 0.25, 0.4774], ["Sr", "4c", 0.3639, 0.25, 0.1641], ["Sr", "4c", 0.4101, 0.25, 0.8159], ["Cr", "4c", 0.1354, 0.25, 0.8534], ["N", "4c", 0.0698, 0.25, 0.3335], ["N", "4c", 0.1726, 0.25, 0.7098], ["N", "4c", 0.2331, 0.25, 0.9667], ["N", "4c", 0.4959, 0.25, 0.6094]], "relaxed_in": "r²SCAN", "starting_structure": "a calculated one from the Materials Project"}, "ground_state": {"method": "r²SCAN", "program": "dft", "energy_above_hull_meV_per_atom": 78, "magnetic_order": "none"}, "notes_on_the_results": {"notes": ["Every transition is moved up by 0.85 eV, which makes the least direct gap 2.26 eV, as in HSE06. The band gap in HSE06 is 2.04 eV, and without phonons nothing is absorbed between the two.", "The transition across r²SCAN's least direct gap, at Γ, is weak: its Kane energy 2|p|²/m is 0.02 eV, as a mean over polarisations (0.00 along a, 0.00 along b and 0.07 along c). That is summed over the 2 transitions within about 0.03 eV of the lowest. The first transition at that point whose mean Kane energy is 1 eV or more lies 1.68 eV higher.", "Some polarisation reaches 1 per μm at 2.40 eV, and at 2.50 eV all of them do, a spread of 0.10 eV. By axis, it is first reached at 2.40 eV along a, 2.41 eV along b and 2.50 eV along c.", "Up to 9 eV, the mean ε₂, smoothed by 0.1 eV, has peaks of 6.2 at 3.2 eV and 7.1 at 5.5 eV.", "The mean index rises by 0.3972 from 656 to 486 nm, for an Abbe number of 4.1, which doesn't count, since the crystal absorbs at or near those wavelengths.", "Sunlight (AM1.5G) offers 13.8 mA/cm² above the band gap of 2.04 eV, of which a film 500 nm thick on a mirror, with no reflection at its front, absorbs 8.0 by direct transitions. With only the radiative loss of a perfect absorber with that gap, a film's efficiency would be 12.6%."]}, "run_times": {"this_property": ["HSE06 single point with band energies (36 atoms, 20 k-points, bands at 6 k-points): 36 s on 32 vCPUs (AMD EPYC).", "r²SCAN single point with independent-particle optics (36 atoms, 24 k-points, 12-point k-mesh for the optics, 385 bands, k·p interpolation between the k-points): 4.6 min on 4 vCPUs (AMD EPYC).", "r²SCAN single point with independent-particle optics (36 atoms, 24 k-points, 1 k-point for the optics, 150 empty bands): 87 s on 4 vCPUs (AMD EPYC).", "Together these used 43 vCPU-minutes."]}}